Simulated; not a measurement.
{"formula": "RuPt2Al3", "space_group": "P4/mmm", "property": "Mössbauer parameters", "of": {"nucleus": "99Ru"}, "method": {"name": "r²SCAN", "program": "dft", "known_error": "In our tests its isomer shifts missed 11 measured ones by 0.06 mm/s on average, of a range of 1.9."}, "notes": ["The parameters are for atoms at rest. Velocities are for the γ ray of 89.4 keV. The coupling is eQVzz, for the excited level's tabulated quadrupole moment Q of +231 mb (Stone, IAEA, INDC(NDS)-0833, 2021).", "The isomer shift is against Ru metal, from the density at the nucleus by a straight line that is fitted to the measured shifts of 11 sites. Four of those are complex ions, which we calculated in salts of our own choice. We haven't compared this nucleus's calculated couplings with measured ones.", "Spin–orbit coupling is left out, which can move the gradients at and beside Pt. In our tests it moved some heavy elements' by next to nothing, and Bi's in Bi₂Se₃ by over half."], "structure": {"cell": {"a": 3.096, "c": 8.714}, "sites": [["Ru", "1a", 0, 0, 0], ["Pt", "2g", 0, 0, 0.3352], ["Al", "1d", 0.5, 0.5, 0.5], ["Al", "2h", 0.5, 0.5, 0.1565]], "relaxed_in": "r²SCAN", "starting_structure": "a calculated one from the Alexandria database"}, "values": {"sites": {"Ru": {"isomer_shift_mm_per_s": -0.48, "quadrupole_coupling_mm_per_s": 0.07, "Vzz_1e21_V_per_m2": 0.95, "asymmetry": 0, "Vzz_axis": "along c"}}}, "ground_state": {"method": "r²SCAN", "program": "dft", "energy_above_hull_meV_per_atom": 59, "magnetic_order": "none"}, "notes_on_the_results": {"notes": ["By Löwdin's projections, Ru's d orbitals hold 7.68 electrons, and dxy + dx²−y² − (dxz + dyz)/2 − dz² is −0.03, with z along the axis of Vzz. These counts move charge from anions to cations, so they compare only between sites with like neighbours, and to about 0.03 electron. A positive imbalance makes Vzz more positive, but uneven p orbitals, which aren't counted, often outweigh it."]}, "run_times": {"this_property": ["r²SCAN single point with electric field gradients (6 atoms, 4,732 k-points): 8 s on 16 vCPUs (AMD EPYC).", "r²SCAN single point with electric field gradients (6 atoms, 2,250 k-points): 10 s on 4 vCPUs (AMD EPYC).", "r²SCAN single point (6 atoms, 968 k-points): 9 s on 4 vCPUs (AMD EPYC).", "Together these used 3.4 vCPU-minutes."]}}